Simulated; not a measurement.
{"formula": "Na8P8O24·6H2O", "space_group": "P-1", "property": "spin–orbit splittings at the band edges", "method": {"name": "r²SCAN with spin–orbit coupling", "program": "dft", "known_error": "In our tests on 11 semiconductors with no atom heavier than tellurium, r²SCAN's split-off energies were typically 5% under the measured ones (in Carrier and Wei, arXiv:cond-mat/0403409), while its gaps are usually too narrow, and its spin splittings have had only one test against measurement (Sakano et al., arXiv:1205.3005)."}, "notes": ["The bands, and so the gap, were made self-consistent with spin–orbit coupling, with no atom moved.", "The crystal has an inversion, which with time reversal keeps every level twofold, so no band's spins are split.", "Coordinates of k are in the reciprocal axes of the conventional cell.", "The remaining notes are on the crystal's structure and ground state.", "The gap in r²SCAN is typically 20 to 30% too narrow, by our tests."], "structure": {"cell": {"a": 6.569, "b": 10.001, "c": 11.146, "alpha": 104.36, "beta": 101.36, "gamma": 90.88}, "sites": [["Na", "2i", 0.0058, 0.1576, 0.1326], ["Na", "2i", 0.2542, 0.5313, 0.9133], ["Na", "2i", 0.3167, 0.0573, 0.3913], ["Na", "2i", 0.431, 0.2183, 0.7409], ["H", "2i", 0.0407, 0.8806, 0.1462], ["H", "2i", 0.1882, 0.1039, 0.9126], ["H", "2i", 0.2251, 0.3092, 0.533], ["H", "2i", 0.4519, 0.3541, 0.5329], ["H", "2i", 0.463, 0.9754, 0.1219], ["H", "2i", 0.4579, 0.842, 0.0114], ["P", "2i", 0.0892, 0.7244, 0.3084], ["P", "2i", 0.1791, 0.8587, 0.5884], ["P", "2i", 0.2768, 0.4793, 0.1979], ["P", "2i", 0.4689, 0.7461, 0.761], ["O", "2i", 0.0224, 0.8869, 0.6688], ["O", "2i", 0.0459, 0.0897, 0.9224], ["O", "2i", 0.0549, 0.7698, 0.4514], ["O", "2i", 0.0877, 0.3908, 0.1251], ["O", "2i", 0.1203, 0.3204, 0.7726], ["O", "2i", 0.2222, 0.5914, 0.3172], ["O", "2i", 0.223, 0.8307, 0.282], ["O", "2i", 0.3163, 0.9731, 0.5769], ["O", "2i", 0.3206, 0.738, 0.6262], ["O", "2i", 0.3424, 0.7366, 0.8568], ["O", "2i", 0.3654, 0.2799, 0.5415], ["O", "2i", 0.3714, 0.136, 0.2076], ["O", "2i", 0.4034, 0.5489, 0.1302], ["O", "2i", 0.4285, 0.3977, 0.2839], ["O", "2i", 0.4675, 0.1096, 0.9036]], "relaxed_in": "r²SCAN", "starting_structure": "a measured one from the Crystallography Open Database"}, "values": {"r²SCAN_gap_without_the_coupling_eV": 5.63, "r²SCAN_gap_with_the_coupling_eV": 5.63, "valence_top_at": "zone-boundary point k = (0, 0.5, −0.5)", "conduction_bottom_at": "Γ", "valence_spin_splitting_meV": 0, "valence_spin_splitting_coefficient_α_eV_Å": 0, "conduction_spin_splitting_meV": 0, "conduction_spin_splitting_coefficient_α_eV_Å": 0}, "ground_state": {"method": "r²SCAN", "program": "dft", "energy_above_hull_meV_per_atom": 30, "magnetic_order": "none"}, "notes_on_the_results": {"notes": ["Without the coupling, neither edge is a threefold level that lies clear of the other bands, so no split-off energy is given."]}, "run_times": {"this_property": ["r²SCAN+SOC single point with band energies (58 atoms, 16 k-points, with a search for the band edges over many further k-points): 51 s on 16 vCPUs (AMD EPYC)."]}}